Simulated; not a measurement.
{"material": "TiNi₂Ga on Ge(110)", "family": "metallic compounds on silicon and germanium", "design": {"semiconductor": "Ge", "face": "(110)", "contact": "TiNi2Ga"}, "name": "TiNi₂Ga on Ge(110)", "semiconductor": "Ge", "semiconductor_face": "(110)", "contact": "TiNi2Ga", "contact_structure": "relaxed from COD 1522461", "contact_space_group": "Fm-3m", "spin": "none, so any magnetic order is left out", "terminating_element": null, "segregated_element": null, "method": "Periodic cells of alternating semiconductor and contact, each with two interfaces and its own orientation of the contact, which takes the strain. The learned potential PET-MAD chose each cell's endings and arrangement. Our DFT code then relaxed all but the semiconductor's middle in r²SCAN (PAW, 480 eV). A barrier joins r²SCAN's Fermi level to the bulk's HSE06 band edges through the electrostatic potential in that middle, with spin–orbit coupling in the valence edge. It and the interface energy are means of the cell's two interfaces. The interface energy is against the bulk semiconductor and the strained contact, whose strain energy is the learned potential's, at the chemical potentials given, which are in the middle of any range that is left free, and against the pure element for any added atoms. That with no reservoir has each cell at the potentials that favour it least, of those that the two crystals allow. A relaxation has settled once its forces are under 0.12 eV/Å and the next step promises under 0.03 eV, or once they are under 0.35 eV/Å and two steps have gained under 0.03 eV.", "check_against_measurements": {"summary": "This method failed its comparison with measurements on such contacts. Against published barriers of 12 compound contacts on Si and Ge, half of them sputtered nitrides and most with one reading, it was 0.30 eV off (root mean square). The difference between two contacts was 0.36 eV off, which is worse than the 0.26 eV of predicting none, and had the right sign in only 7 of 18 pairs that differ by 0.2 eV or more. Three of the nitrides, including the worst miss, had an amorphous layer at the interface, which the calculation lacks, but it fails without them too. SiGe and interface energies are unchecked. So these values are this method's, and aren't known to be a real contact's.", "properties": {}}, "known_limit": "In the comparison with measurements, six of the seven contacts on Ge whose electron barriers were calculated under 0.35 eV measure 0.49 to 0.60 eV. So a low calculated electron barrier on Ge, or a high one for holes, is probably not a real contact's.", "notes": ["every interface is clean and at 0 K; the search lets the outer 3 to 4 Å of each crystal mix, which for a reactive metal can take up most or all of the contact, as that may be only 11 Å thick", "the search is short and can miss the lowest arrangement, and the barriers have no image lowering or band bending", "the k-mesh is shifted to leave out the zone's centre, so states at a band's very edge aren't sampled; a negative barrier means that the Fermi level lies in the band, and its size is rough", "VASP supplied the band edges' small steps from the k-mesh to the true extrema, and the spin–orbit shift"], "caution": "Some of these results are doubtful; see the notes after them.", "electron_barrier_eV": 0.22, "hole_barrier_eV": 0.43, "hse06_band_gap_eV": 0.65, "interface_energy_J_per_m2": 0.59, "interface_energy_with_no_reservoir_J_per_m2": 1.05, "values_are": "means over the cells", "cells_without_a_result": 0, "barrier_standard_error_eV": 0.1, "barrier_standard_error_is": "from the 0.14 eV by which such a contact's cells usually scatter", "chemical_potentials_against_the_elements_eV": {"Ge": 0.0, "Ti": -0.75, "Ni": -0.37, "Ga": -0.75}, "cells": [{"contact_face": "(110)", "contact_strains_percent": [-2.7, -2.7], "area_angstrom2": 45.6, "formula": "Ga12Ge50Ni26Ti14", "electron_barrier_eV": 0.21, "hole_barrier_eV": 0.44, "interface_energy_J_per_m2": 0.34, "k_mesh": [4, 4, 1], "largest_force_eV_per_angstrom": 0.077, "relaxation_settled": true, "thickest_mixed_layer_angstrom": 0.1, "contact_atoms": 52, "contact_atoms_over_3.6_angstrom_from_the_semiconductors": 34, "structure_from_the_learned_potential": {"lattice_angstrom": [[4.013, 5.676, 0.0], [-4.013, 5.676, 0.0], [0.015, 4.429, 38.888]], "species": ["Ni", "Ni", "Ga", "Ga", "Ni", "Ni", "Ti", "Ti", "Ga", "Ni", "Ga", "Ni", "Ti", "Ti", "Ni", "Ni", "Ge", "Ge", "Ge", "Ge", "Ge", "Ge", "Ge", "Ge", "Ge", "Ge", "Ge", "Ge", "Ge", "Ge", "Ge", "Ge", "Ge", "Ge", "Ge", "Ge", "Ge", "Ge", "Ge", "Ge", "Ge", "Ge", "Ge", "Ge", "Ge", "Ge", "Ge", "Ge", "Ge", "Ge", "Ge", "Ge", "Ge", "Ge", "Ge", "Ge", "Ge", "Ge", "Ge", "Ge", "Ge", "Ge", "Ge", "Ge", "Ti", "Ti", "Ni", "Ge", "Ge", "Ni", "Ti", "Ti", "Ni", "Ni", "Ni", "Ga", "Ga", "Ni", "Ni", "Ni", "Ti", "Ti", "Ga", "Ga", "Ni", "Ni", "Ni", "Ni", "Ti", "Ti", "Ga", "Ga", "Ni", "Ni", "Ni", "Ni", "Ti", "Ti", "Ga", "Ga", "Ni", "Ni"], "cartesian_positions_angstrom": [[0.007, 9.742, -16.428], [0.007, 4.067, -16.428], [-2.001, 8.366, -16.348], [2.013, 8.366, -16.348], [0.006, 6.991, -16.343], [0.006, 1.316, -16.342], [-2.001, 5.454, -16.217], [2.013, 5.454, -16.217], [0.006, 11.316, -14.324], [2.013, 7.045, -14.318], [0.006, 5.641, -14.324], [-2.0, 7.045, -14.318], [0.008, 8.556, -14.238], [0.007, 2.881, -14.238], [-2.002, 4.651, -13.385], [2.011, 4.651, -13.385], [-1.999, 8.179, -12.32], [2.014, 8.18, -12.32], [0.006, 10.011, -12.039], [0.006, 4.336, -12.039], [-2.003, 7.108, -10.088], [2.011, 7.109, -10.088], [0.004, 5.681, -9.997], [0.003, 11.356, -9.997], [2.009, 8.503, -8.051], [-2.004, 8.503, -8.051], [0.003, 9.92, -8.013], [0.002, 4.244, -8.013], [-2.007, 7.095, -6.02], [2.007, 7.095, -6.02], [-4.013, 5.676, -6.02], [0.0, 5.676, -6.02], [0.0, 9.932, -4.013], [0.0, 4.257, -4.013], [-2.007, 8.514, -4.013], [-2.007, 2.838, -4.013], [-2.007, 7.095, -2.007], [2.007, 7.095, -2.007], [-4.013, 5.676, -2.007], [0.0, 5.676, -2.007], [0.0, 9.932, 0.0], [0.0, 4.257, 0.0], [-2.007, 8.514, 0.0], [-2.007, 2.838, 0.0], [-2.007, 7.095, 2.007], [2.007, 7.095, 2.007], [-4.013, 5.676, 2.007], [0.0, 5.676, 2.007], [0.0, 9.932, 4.013], [0.0, 4.257, 4.013], [-2.007, 8.514, 4.013], [-2.007, 2.838, 4.013], [-2.007, 7.095, 6.02], [2.007, 7.095, 6.02], [-4.013, 5.676, 6.02], [0.0, 5.676, 6.02], [-0.001, 9.875, 7.986], [-0.001, 4.2, 7.986], [-2.007, 8.464, 8.068], [2.006, 8.464, 8.068], [-0.0, 11.247, 9.992], [-0.001, 5.572, 9.992], [2.005, 7.191, 10.172], [-2.009, 7.191, 10.172], [-0.002, 1.343, 12.08], [-0.002, 7.019, 12.08], [-2.008, 8.465, 12.148], [0.001, 9.854, 12.162], [0.001, 4.179, 12.162], [2.006, 8.465, 12.147], [2.011, 4.298, 14.079], [-2.002, 4.298, 14.079], [0.005, 11.36, 14.171], [0.005, 5.684, 14.17], [0.005, 2.757, 14.245], [2.012, 7.067, 14.169], [-2.002, 7.067, 14.169], [0.005, 8.433, 14.246], [-1.998, 5.644, 16.243], [2.015, 5.644, 16.243], [0.009, 7.084, 16.291], [0.009, 1.409, 16.291], [0.01, 9.926, 16.255], [0.01, 4.25, 16.255], [-1.997, 8.542, 16.202], [2.016, 8.542, 16.202], [0.013, 8.52, 18.354], [0.013, 2.845, 18.354], [-1.994, 4.25, 18.361], [2.019, 4.25, 18.361], [-1.993, 7.091, 18.361], [2.02, 7.091, 18.361], [0.014, 11.336, 18.355], [0.014, 5.66, 18.355], [-1.992, 5.641, 20.512], [2.021, 5.642, 20.511], [0.015, 7.094, 20.417], [0.015, 1.418, 20.417], [0.015, 9.949, 20.462], [0.015, 4.273, 20.462], [-1.992, 8.545, 20.49], [2.022, 8.544, 20.49]]}, "structure_relaxed_in_r2scan": {"lattice_angstrom": [[4.013, 5.676, 0.0], [-4.013, 5.676, 0.0], [0.011, 4.442, 38.872]], "species": ["Ni", "Ni", "Ga", "Ga", "Ni", "Ni", "Ti", "Ti", "Ga", "Ni", "Ga", "Ni", "Ti", "Ti", "Ni", "Ni", "Ge", "Ge", "Ge", "Ge", "Ge", "Ge", "Ge", "Ge", "Ge", "Ge", "Ge", "Ge", "Ge", "Ge", "Ge", "Ge", "Ge", "Ge", "Ge", "Ge", "Ge", "Ge", "Ge", "Ge", "Ge", "Ge", "Ge", "Ge", "Ge", "Ge", "Ge", "Ge", "Ge", "Ge", "Ge", "Ge", "Ge", "Ge", "Ge", "Ge", "Ge", "Ge", "Ge", "Ge", "Ge", "Ge", "Ge", "Ge", "Ti", "Ti", "Ni", "Ge", "Ge", "Ni", "Ti", "Ti", "Ni", "Ni", "Ni", "Ga", "Ga", "Ni", "Ni", "Ni", "Ti", "Ti", "Ga", "Ga", "Ni", "Ni", "Ni", "Ni", "Ti", "Ti", "Ga", "Ga", "Ni", "Ni", "Ni", "Ni", "Ti", "Ti", "Ga", "Ga", "Ni", "Ni"], "cartesian_positions_angstrom": [[0.006, 9.737, -16.393], [0.006, 4.061, -16.393], [-2.0, 8.359, -16.344], [2.013, 8.359, -16.344], [0.006, 7.016, -16.269], [0.006, 1.34, -16.269], [-2.0, 5.462, -16.245], [2.013, 5.462, -16.245], [0.007, 11.283, -14.312], [2.014, 7.017, -14.305], [0.007, 5.608, -14.312], [-1.999, 7.017, -14.305], [0.008, 8.538, -14.224], [0.008, 2.863, -14.224], [-2.0, 4.653, -13.304], [2.013, 4.653, -13.304], [-1.999, 8.161, -12.302], [2.014, 8.161, -12.302], [0.007, 9.981, -12.024], [0.007, 4.306, -12.024], [-2.002, 7.121, -10.068], [2.011, 7.121, -10.068], [0.005, 5.688, -10.0], [0.004, 11.364, -10.0], [2.009, 8.516, -8.036], [-2.004, 8.517, -8.036], [0.003, 9.935, -8.009], [0.002, 4.259, -8.009], [-2.007, 7.095, -6.02], [2.007, 7.095, -6.02], [-4.013, 5.676, -6.02], [0.0, 5.676, -6.02], [0.0, 9.932, -4.013], [0.0, 4.257, -4.013], [-2.007, 8.514, -4.013], [-2.007, 2.838, -4.013], [-2.007, 7.095, -2.007], [2.007, 7.095, -2.007], [-4.013, 5.676, -2.007], [0.0, 5.676, -2.007], [0.0, 9.932, 0.0], [0.0, 4.257, 0.0], [-2.007, 8.514, 0.0], [-2.007, 2.838, 0.0], [-2.007, 7.095, 2.007], [2.007, 7.095, 2.007], [-4.013, 5.676, 2.007], [0.0, 5.676, 2.007], [0.0, 9.932, 4.013], [0.0, 4.257, 4.013], [-2.007, 8.514, 4.013], [-2.007, 2.838, 4.013], [-2.007, 7.095, 6.02], [2.007, 7.095, 6.02], [-4.013, 5.676, 6.02], [0.0, 5.676, 6.02], [0.002, 9.885, 7.982], [0.002, 4.209, 7.982], [-2.005, 8.471, 8.056], [2.008, 8.471, 8.056], [0.003, 11.282, 9.975], [0.003, 5.606, 9.975], [2.01, 7.211, 10.157], [-2.004, 7.211, 10.157], [0.004, 1.345, 12.079], [0.004, 7.02, 12.079], [-2.004, 8.472, 12.136], [0.004, 9.853, 12.131], [0.004, 4.178, 12.131], [2.009, 8.472, 12.136], [2.015, 4.288, 14.079], [-1.999, 4.288, 14.079], [0.007, 11.343, 14.149], [0.008, 5.667, 14.149], [0.01, 2.751, 14.231], [2.015, 7.069, 14.161], [-1.998, 7.069, 14.161], [0.01, 8.427, 14.231], [-1.994, 5.648, 16.235], [2.02, 5.648, 16.235], [0.013, 7.083, 16.27], [0.013, 1.408, 16.27], [0.013, 9.925, 16.248], [0.013, 4.249, 16.248], [-1.993, 8.531, 16.227], [2.02, 8.531, 16.227], [0.013, 8.521, 18.344], [0.013, 2.845, 18.344], [-1.993, 4.258, 18.353], [2.021, 4.258, 18.353], [-1.993, 7.096, 18.355], [2.02, 7.096, 18.355], [0.014, 11.34, 18.372], [0.014, 5.664, 18.372], [-1.99, 5.656, 20.472], [2.023, 5.656, 20.472], [0.016, 7.1, 20.441], [0.016, 1.424, 20.44], [0.016, 9.956, 20.47], [0.016, 4.28, 20.47], [-1.99, 8.551, 20.473], [2.023, 8.551, 20.473]]}}, {"contact_face": "(100)", "contact_strains_percent": [3.2, -2.7], "area_angstrom2": 68.3, "formula": "Ga16Ge78Ni41Ti19", "electron_barrier_eV": 0.24, "hole_barrier_eV": 0.42, "interface_energy_J_per_m2": 0.84, "k_mesh": [6, 2, 1], "largest_force_eV_per_angstrom": 0.068, "relaxation_settled": true, "thickest_mixed_layer_angstrom": 0.6, "contact_atoms": 76, "contact_atoms_over_3.6_angstrom_from_the_semiconductors": 44, "structure_from_the_learned_potential": {"lattice_angstrom": [[0.0, 5.676, 0.0], [-12.04, 0.0, 0.0], [5.012, -0.138, 39.152]], "species": ["Ni", "Ni", "Ni", "Ni", "Ni", "Ni", "Ni", "Ni", "Ga", "Ga", "Ti", "Ti", "Ga", "Ti", "Ti", "Ga", "Ni", "Ni", "Ni", "Ni", "Ni", "Ni", "Ni", "Ni", "Ni", "Ge", "Ge", "Ge", "Ge", "Ge", "Ge", "Ti", "Ge", "Ge", "Ge", "Ge", "Ge", "Ge", "Ge", "Ge", "Ge", "Ge", "Ge", "Ge", "Ge", "Ge", "Ge", "Ge", "Ge", "Ge", "Ge", "Ge", "Ge", "Ge", "Ge", "Ge", "Ge", "Ge", "Ge", "Ge", "Ge", "Ge", "Ge", "Ge", "Ge", "Ge", "Ge", "Ge", "Ge", "Ge", "Ge", "Ge", "Ge", "Ge", "Ge", "Ge", "Ge", "Ge", "Ge", "Ge", "Ge", "Ge", "Ge", "Ge", "Ge", "Ge", "Ge", "Ge", "Ge", "Ge", "Ge", "Ge", "Ge", "Ge", "Ge", "Ge", "Ge", "Ge", "Ti", "Ti", "Ge", "Ge", "Ge", "Ge", "Ge", "Ge", "Ni", "Ni", "Ni", "Ni", "Ni", "Ni", "Ni", "Ni", "Ga", "Ti", "Ti", "Ga", "Ti", "Ga", "Ti", "Ga", "Ni", "Ni", "Ni", "Ni", "Ni", "Ni", "Ni", "Ni", "Ga", "Ga", "Ga", "Ga", "Ti", "Ti", "Ti", "Ti", "Ni", "Ni", "Ni", "Ni", "Ni", "Ni", "Ni", "Ni", "Ga", "Ga", "Ga", "Ga", "Ti", "Ti", "Ti", "Ti"], "cartesian_positions_angstrom": [[-10.595, 0.874, -16.631], [-1.426, 0.873, -16.624], [-4.626, 0.84, -16.621], [-7.395, 0.838, -16.629], [-10.585, 3.667, -16.62], [-1.435, 3.67, -16.61], [-4.622, 3.714, -16.611], [-7.4, 3.713, -16.615], [-9.031, 2.26, -15.307], [-2.987, 2.262, -15.301], [-8.956, 5.125, -15.269], [-3.066, 5.125, -15.262], [-12.026, 5.102, -15.246], [-6.013, 2.265, -15.129], [-12.028, 2.261, -15.047], [-6.012, 5.106, -15.039], [-10.367, 3.815, -13.782], [-1.65, 3.816, -13.778], [-10.472, 0.674, -13.728], [-1.545, 0.675, -13.729], [-7.681, 3.553, -13.686], [-7.63, 0.988, -13.658], [-4.343, 3.555, -13.681], [-4.393, 0.991, -13.658], [-12.028, 2.342, -12.657], [-12.026, 4.886, -12.416], [-3.192, 5.089, -12.392], [-6.011, 2.452, -12.361], [-8.822, 5.086, -12.39], [-9.463, 2.264, -12.327], [-2.554, 2.263, -12.327], [-6.006, 5.249, -12.204], [-6.017, 1.343, -10.105], [-12.035, 0.148, -10.11], [-3.931, 5.588, -10.04], [-8.105, 5.596, -10.035], [-9.98, 1.549, -9.996], [-2.055, 1.542, -9.994], [0.002, 4.352, -8.087], [-6.017, 2.782, -8.069], [-8.018, 4.219, -8.016], [-4.018, 4.218, -8.017], [-1.98, 2.901, -7.985], [-10.057, 2.903, -7.984], [-2.007, 1.419, -6.02], [-10.033, 1.419, -6.02], [-6.02, 1.419, -6.02], [0.0, 0.0, -6.02], [-8.027, 0.0, -6.02], [-4.013, 0.0, -6.02], [0.0, 4.257, -4.013], [-8.027, 4.257, -4.013], [-4.013, 4.257, -4.013], [-10.033, 2.838, -4.013], [-6.02, 2.838, -4.013], [-2.007, 2.838, -4.013], [-10.033, 1.419, -2.007], [-6.02, 1.419, -2.007], [-2.007, 1.419, -2.007], [-8.027, 0.0, -2.007], [-4.013, 0.0, -2.007], [0.0, 0.0, -2.007], [-8.027, 4.257, 0.0], [-4.013, 4.257, 0.0], [0.0, 4.257, 0.0], [-6.02, 2.838, 0.0], [-2.007, 2.838, 0.0], [-10.033, 2.838, 0.0], [-6.02, 1.419, 2.007], [-2.007, 1.419, 2.007], [-10.033, 1.419, 2.007], [-4.013, 0.0, 2.007], [0.0, 0.0, 2.007], [-8.027, 0.0, 2.007], [-4.013, 4.257, 4.013], [0.0, 4.257, 4.013], [-8.027, 4.257, 4.013], [-2.007, 2.838, 4.013], [-10.033, 2.838, 4.013], [-6.02, 2.838, 4.013], [-2.007, 1.419, 6.02], [-10.033, 1.419, 6.02], [-6.02, 1.419, 6.02], [0.0, 0.0, 6.02], [-8.027, 0.0, 6.02], [-4.013, 0.0, 6.02], [-1.995, 2.879, 7.987], [-6.034, 2.88, 7.987], [-4.014, 4.271, 8.013], [-12.031, 4.245, 8.049], [-8.039, 4.244, 8.047], [-10.035, 2.779, 8.093], [-4.016, 0.075, 9.978], [-1.985, 1.592, 10.048], [-6.048, 1.59, 10.047], [-0.123, 5.574, 10.121], [-7.906, 5.57, 10.119], [-10.035, 1.3, 10.125], [-4.011, 1.958, 11.964], [-10.027, 5.1, 12.199], [-4.014, 4.682, 12.257], [-10.032, 2.383, 12.389], [-1.185, 2.078, 12.487], [-6.833, 2.078, 12.485], [-0.891, 5.004, 12.494], [-7.126, 5.003, 12.491], [-2.703, 0.574, 13.634], [-5.319, 0.574, 13.634], [-11.44, 0.818, 13.726], [-2.506, 3.539, 13.764], [-8.614, 0.823, 13.722], [-11.669, 3.495, 13.755], [-5.518, 3.54, 13.767], [-8.389, 3.492, 13.75], [-10.024, 4.965, 15.145], [-4.013, 2.094, 15.216], [-10.028, 2.172, 15.255], [-4.011, 4.933, 15.302], [-0.992, 4.984, 15.284], [-1.023, 2.111, 15.309], [-7.03, 4.983, 15.285], [-6.994, 2.111, 15.309], [-8.566, 0.699, 16.653], [-11.483, 0.698, 16.654], [-8.54, 3.599, 16.659], [-11.51, 3.6, 16.656], [-5.517, 3.544, 16.678], [-2.509, 3.545, 16.679], [-2.529, 0.705, 16.699], [-5.498, 0.706, 16.701], [-10.022, 2.143, 18.131], [-7.025, 4.972, 18.158], [-4.014, 2.135, 18.139], [-0.989, 4.972, 18.141], [-0.982, 2.133, 18.147], [-10.024, 4.98, 18.148], [-7.038, 2.132, 18.159], [-4.017, 4.962, 18.174], [-8.55, 3.542, 19.617], [-5.5, 0.73, 19.611], [-2.516, 3.535, 19.583], [-11.5, 0.724, 19.596], [-11.505, 3.552, 19.593], [-8.555, 0.731, 19.626], [-5.504, 3.532, 19.614], [-2.521, 0.728, 19.583], [-10.03, 4.97, 21.09], [-7.022, 2.135, 21.05], [-4.003, 4.968, 21.076], [-0.993, 2.137, 21.025], [-0.998, 4.973, 21.009], [-10.046, 2.137, 21.074], [-7.022, 4.969, 21.019], [-3.994, 2.132, 21.066]]}, "structure_relaxed_in_r2scan": {"lattice_angstrom": [[0.0, 5.676, 0.0], [-12.04, 0.0, 0.0], [5.014, -0.111, 39.156]], "species": ["Ni", "Ni", "Ni", "Ni", "Ni", "Ni", "Ni", "Ni", "Ga", "Ga", "Ti", "Ti", "Ga", "Ti", "Ti", "Ga", "Ni", "Ni", "Ni", "Ni", "Ni", "Ni", "Ni", "Ni", "Ni", "Ge", "Ge", "Ge", "Ge", "Ge", "Ge", "Ti", "Ge", "Ge", "Ge", "Ge", "Ge", "Ge", "Ge", "Ge", "Ge", "Ge", "Ge", "Ge", "Ge", "Ge", "Ge", "Ge", "Ge", "Ge", "Ge", "Ge", "Ge", "Ge", "Ge", "Ge", "Ge", "Ge", "Ge", "Ge", "Ge", "Ge", "Ge", "Ge", "Ge", "Ge", "Ge", "Ge", "Ge", "Ge", "Ge", "Ge", "Ge", "Ge", "Ge", "Ge", "Ge", "Ge", "Ge", "Ge", "Ge", "Ge", "Ge", "Ge", "Ge", "Ge", "Ge", "Ge", "Ge", "Ge", "Ge", "Ge", "Ge", "Ge", "Ge", "Ge", "Ge", "Ge", "Ti", "Ti", "Ge", "Ge", "Ge", "Ge", "Ge", "Ge", "Ni", "Ni", "Ni", "Ni", "Ni", "Ni", "Ni", "Ni", "Ga", "Ti", "Ti", "Ga", "Ti", "Ga", "Ti", "Ga", "Ni", "Ni", "Ni", "Ni", "Ni", "Ni", "Ni", "Ni", "Ga", "Ga", "Ga", "Ga", "Ti", "Ti", "Ti", "Ti", "Ni", "Ni", "Ni", "Ni", "Ni", "Ni", "Ni", "Ni", "Ga", "Ga", "Ga", "Ga", "Ti", "Ti", "Ti", "Ti"], "cartesian_positions_angstrom": [[-10.515, 0.841, -16.564], [-1.549, 0.853, -16.565], [-4.588, 0.853, -16.596], [-7.399, 0.843, -16.61], [-10.503, 3.668, -16.551], [-1.56, 3.656, -16.55], [-4.583, 3.699, -16.616], [-7.4, 3.707, -16.632], [-8.972, 2.225, -15.231], [-3.049, 2.227, -15.208], [-8.903, 5.105, -15.194], [-3.114, 5.107, -15.174], [-12.055, 5.062, -15.25], [-6.009, 2.288, -15.123], [-12.042, 2.251, -15.063], [-6.005, 5.061, -14.992], [-10.351, 3.779, -13.815], [-1.677, 3.781, -13.785], [-10.633, 0.613, -13.696], [-1.393, 0.614, -13.665], [-7.716, 3.505, -13.554], [-7.427, 0.947, -13.616], [-4.316, 3.51, -13.548], [-4.6, 0.949, -13.608], [-12.026, 2.383, -12.678], [-12.024, 4.782, -12.373], [-3.173, 5.144, -12.385], [-6.017, 2.473, -12.28], [-8.861, 5.144, -12.401], [-9.439, 2.196, -12.39], [-2.595, 2.197, -12.372], [-6.02, 5.18, -12.068], [-6.018, 1.381, -10.06], [-12.036, 0.17, -10.124], [-3.931, 5.596, -10.017], [-8.105, 5.594, -10.026], [-9.947, 1.546, -10.015], [-2.087, 1.542, -10.005], [0.003, 4.369, -8.092], [-6.02, 2.793, -8.031], [-8.023, 4.218, -8.009], [-4.016, 4.215, -8.007], [-1.974, 2.902, -7.991], [-10.062, 2.9, -7.995], [-2.007, 1.419, -6.02], [-10.033, 1.419, -6.02], [-6.02, 1.419, -6.02], [0.0, 0.0, -6.02], [-8.027, 0.0, -6.02], [-4.013, 0.0, -6.02], [0.0, 4.257, -4.013], [-8.027, 4.257, -4.013], [-4.013, 4.257, -4.013], [-10.033, 2.838, -4.013], [-6.02, 2.838, -4.013], [-2.007, 2.838, -4.013], [-10.033, 1.419, -2.007], [-6.02, 1.419, -2.007], [-2.007, 1.419, -2.007], [-8.027, 0.0, -2.007], [-4.013, 0.0, -2.007], [0.0, 0.0, -2.007], [-8.027, 4.257, 0.0], [-4.013, 4.257, 0.0], [0.0, 4.257, 0.0], [-6.02, 2.838, 0.0], [-2.007, 2.838, 0.0], [-10.033, 2.838, 0.0], [-6.02, 1.419, 2.007], [-2.007, 1.419, 2.007], [-10.033, 1.419, 2.007], [-4.013, 0.0, 2.007], [0.0, 0.0, 2.007], [-8.027, 0.0, 2.007], [-4.013, 4.257, 4.013], [0.0, 4.257, 4.013], [-8.027, 4.257, 4.013], [-2.007, 2.838, 4.013], [-10.033, 2.838, 4.013], [-6.02, 2.838, 4.013], [-2.007, 1.419, 6.02], [-10.033, 1.419, 6.02], [-6.02, 1.419, 6.02], [0.0, 0.0, 6.02], [-8.027, 0.0, 6.02], [-4.013, 0.0, 6.02], [-2.002, 2.846, 7.985], [-6.033, 2.852, 7.986], [-4.016, 4.233, 7.98], [-12.054, 4.245, 8.059], [-8.026, 4.243, 8.056], [-10.041, 2.796, 8.082], [-4.018, 0.005, 9.947], [-2.024, 1.6, 10.065], [-6.019, 1.591, 10.06], [-0.181, 5.607, 10.12], [-7.867, 5.608, 10.111], [-10.048, 1.313, 10.118], [-3.998, 2.018, 11.866], [-10.04, 5.111, 12.168], [-3.999, 4.891, 12.282], [-10.065, 2.298, 12.405], [-1.033, 2.187, 12.476], [-6.958, 2.188, 12.45], [-0.895, 4.982, 12.507], [-7.124, 4.974, 12.472], [-2.633, 0.727, 13.616], [-5.372, 0.723, 13.622], [-11.437, 0.78, 13.778], [-2.614, 3.538, 13.644], [-8.625, 0.796, 13.725], [-11.461, 3.635, 13.83], [-5.38, 3.536, 13.643], [-8.608, 3.613, 13.768], [-10.003, 5.023, 15.246], [-4.004, 2.147, 15.194], [-10.014, 2.173, 15.295], [-4.006, 4.982, 15.226], [-1.02, 5.001, 15.26], [-1.039, 2.153, 15.264], [-7.005, 4.997, 15.203], [-6.978, 2.152, 15.196], [-8.438, 0.742, 16.638], [-11.537, 0.727, 16.684], [-8.436, 3.578, 16.637], [-11.539, 3.598, 16.683], [-5.518, 3.573, 16.608], [-2.559, 3.583, 16.682], [-2.57, 0.718, 16.67], [-5.509, 0.726, 16.59], [-9.965, 2.156, 18.125], [-6.976, 4.991, 18.161], [-4.067, 2.147, 18.157], [-1.036, 4.992, 18.124], [-1.027, 2.151, 18.14], [-9.963, 4.992, 18.118], [-6.978, 2.149, 18.174], [-4.067, 4.986, 18.174], [-8.494, 3.561, 19.644], [-5.527, 0.73, 19.731], [-2.539, 3.582, 19.594], [-11.494, 0.716, 19.509], [-11.501, 3.588, 19.518], [-8.5, 0.735, 19.646], [-5.531, 3.561, 19.72], [-2.544, 0.72, 19.592], [-10.046, 4.987, 21.076], [-7.041, 2.147, 21.158], [-3.986, 4.985, 21.12], [-0.973, 2.15, 21.007], [-0.971, 4.997, 21.016], [-10.064, 2.149, 21.053], [-7.04, 4.981, 21.115], [-3.972, 2.148, 21.095]]}}], "notes_on_the_results": {"notes": ["at electron barriers under 0.28 eV the Fermi level is inside r²SCAN's own conduction band, whose electrons may hold the barrier up", "the search could add or remove atoms at the chemical potentials given, as if from a reservoir, and the interface energy includes what that gained; had the two crystals been their only source, with pure elements left over, the same cells would give 1.05 J/m², or less if those elements reacted in turn"]}, "run_times": ["structure search with the learned potential PET-MAD, 3 runs (102 to 162 atoms): 601 to 1,073 s each on 16 vCPUs (AMD EPYC).", "r²SCAN relaxation in our DFT code, 2 runs (102 to 154 atoms): 112 to 365 s each on 16 vCPUs (AMD EPYC, Intel Xeon).", "r²SCAN single point in our DFT code (102 atoms): 451 s on 16 vCPUs (AMD EPYC).", "r²SCAN single point in our DFT code (154 atoms): 453 s on 16 vCPUs (Intel Xeon)."]}